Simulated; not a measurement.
{"material": "AlN with Sr on 16.7% of the cation sites and Si on 16.7% of the cation sites, stress-free", "series": ["AlN with 8 X on cation sites and 8 Si on cation sites, in a cell of 48 formula units, stress-free: the element X changes", "AlN with 8 Sr on cation sites and 8 X on cation sites, in a cell of 48 formula units, stress-free: the element X changes", "AlN with n Sr on cation sites and n Si on cation sites, in a cell of 48 formula units, stress-free: the number n changes"], "method": "Plane-wave PAW DFT in our DFT code, with static nuclei, in a neutral periodic cell of 48 formula units, Al32Sr8Si8N48. Structures were searched with the learned potential PET-MAD, which also proposed the steps, and relaxed on r²SCAN+rVV10's forces at the k-point (¼, ¼, ¼). Values in r²SCAN, PBEsol and LDA are each relaxed again in that functional, on its own lattice, and HSE06's are single points on the r²SCAN+rVV10 structures. Energies, gaps and charges are taken on four k-points that include Γ, after a search for lower electronic states, which also tries spin in the main method, and in the others if the gap is narrow. A gap is between the last filled and the first empty level there, a defect's included. The smooth cutoff is centred at 570 eV, or 510 eV in HSE06. The cell's size and c/a are free, and it keeps its hexagonal or cubic shape. The cations are in one fixed quasi-random arrangement. Coordinations are Hoppe's effective ones, with their weighted bond lengths. Rock salt and zinc blende have a quasi-random arrangement of their own. Two cells' levels are lined up by the mean electrostatic potential at their N atoms. There is no vibrational, surface or interface energy.", "known_errors": ["The checks against measurements give mean differences, for r²SCAN+rVV10 unless another method is named. Our marks were set beforehand. A value's is in brackets, and changes between compositions or stresses have to be within 50% of their size, with 80% going the right way.", "The lattice constant a, against AlScN and GaScN films: 0.8% off on 13 values (mark 1%); the changes are 31% off; 9 of 9 go the right way. This met our marks.", "The ratio c/a, against AlScN, AlBN, GaScN and ZnMgO films: 0.9% off on 20 values (mark 1.5%); the changes are 33% off; 12 of 12 go the right way. This met our marks.", "The HSE06 gap, against AlScN, AlBN, AlYN and ZnMgO films: 12% off on 13 values (mark 10%); the changes are 39% off; 7 of 8 go the right way. This missed our marks.", "The dopant's share past which rock salt is lower than wurtzite, against where it first appears in films: 33% off on 4 values (mark 25%). This missed our marks. It's 49% against 35 to 40% in AlScN, 37% against 58% in ZnMgO, and 19% against 30% in AlCrN.", "Other dopants weren't checked, nor the effects of vacancies or strain.", "VASP's r²SCAN+rVV10 differs by 1% on 7 energies (of 339 meV per formula unit on average).", "In undoped crystals, on 33 energies (of 350 meV per formula unit on average), the differences from the RPA are 3% for r²SCAN+rVV10, 5% for r²SCAN, 9% for PBEsol, 6% for LDA and 4% for HSE06.", "A doped cell's stress-free phases are searched twice, the second time harder. So a lower form may remain.", "Another quasi-random arrangement of the dopants changed 36 energies between phases by 5% on average, and 27 meV per formula unit at most."], "phases": {"wurtzite": {"search": "PET-MAD relaxed 27 starts, of which 0 kept this phase, and r²SCAN+rVV10 refined 2.", "not_found": "In r²SCAN+rVV10 it had 1 of its 24 columns turn over. It ended with a mean buckling of 0.6 Å, 1 column flat, and its atoms 0.26 Å rms sideways from their sites. That end lies at -84.5 meV per formula unit from the zinc blende phase."}, "rock salt": {"search": "PET-MAD relaxed 27 starts, of which 0 kept this phase, and r²SCAN+rVV10 refined 2.", "not_found": "In r²SCAN+rVV10 it distorted past our own limit of 0.40 Å rms. It ended 1.04 Å rms from that lattice's sites. That end lies at +232.7 meV per formula unit from the zinc blende phase."}, "zinc blende": {"search": "PET-MAD relaxed 51 starts, of which 51 kept this phase, and r²SCAN+rVV10 refined 2.", "r²SCAN+rVV10": {"a_A": 4.516, "volume_per_cation_site_A3": 23.03, "by_element": {"Al": {"coordination": 3.8, "bond_A": 1.903, "bader_charge_e": 2.48}, "Si": {"coordination": 3.8, "bond_A": 1.784, "bader_charge_e": 3.1}, "Sr": {"coordination": 4.0, "bond_A": 2.366, "bader_charge_e": 1.41}, "N": {"coordination": 3.2, "bond_A": 1.874, "bader_charge_e": -2.4}}}, "r²SCAN": {"a_A": 4.524}, "PBEsol": {"a_A": 4.522}, "LDA": {"a_A": 4.485}, "gap_eV": {"r²SCAN+rVV10": 2.3, "r²SCAN": 2.35, "PBEsol": 1.77, "LDA": 1.86, "HSE06": 3.03}}}, "r²SCAN+rVV10_structure_of_the_wurtzite_start's_end": {"cell_A": [[9.611, 0.0, 0.0], [0.0, 11.097, 0.0], [0.0, 0.0, 10.396]], "fractional_positions": {"Al": "0.9962 0.0036 0.9967; 0.1755 0.2489 0.0065; 0.0014 0.1494 0.2439; 0.9966 0.9971 0.4992; 0.1611 0.2510 0.4951; 0.9980 0.1708 0.7463; 0.1625 0.4223 0.6693; 0.9828 0.6687 0.2546; 0.1596 0.9107 0.2517; 0.9879 0.5061 0.5008; 0.9978 0.6628 0.7454; 0.1471 0.9023 0.7499; 0.3353 0.1542 0.2510; 0.5009 0.4233 0.2372; 0.5012 0.2625 0.4872; 0.3234 0.5042 0.0381; 0.5019 0.7235 0.0059; 0.5126 0.9137 0.2657; 0.5176 0.7495 0.4963; 0.5199 0.8965 0.7495; 0.8436 0.2638 0.9912; 0.6721 0.1670 0.2589; 0.6699 0.0040 0.5019; 0.8370 0.2482 0.4965; 0.6705 0.1801 0.7345; 0.8436 0.4187 0.7431; 0.6743 0.4948 0.0130; 0.8265 0.9160 0.2687; 0.6669 0.4987 0.4973; 0.8287 0.7541 0.5119; 0.6763 0.6596 0.7421; 0.8366 0.9323 0.7403", "Sr": "0.1500 0.3945 0.2512; 0.3320 0.9825 0.9900; 0.3307 0.9968 0.5033; 0.3344 0.1576 0.7428; 0.5047 0.4212 0.7801; 0.3353 0.6912 0.7608; 0.6472 0.0281 0.9938; 0.8217 0.7661 0.9822", "Si": "0.0047 0.4983 0.0046; 0.1600 0.7334 0.0100; 0.1415 0.7484 0.4946; 0.5037 0.2697 0.0213; 0.3328 0.6677 0.2556; 0.3318 0.5033 0.4934; 0.8299 0.4218 0.2474; 0.6700 0.6657 0.2652", "N": "0.9893 0.9861 0.1871; 0.1680 0.1956 0.1745; 0.0001 0.1633 0.4287; 0.1630 0.4295 0.4747; 0.0095 0.0084 0.6802; 0.1365 0.2608 0.6706; 0.0119 0.1738 0.9349; 0.1594 0.4189 0.9989; 0.9567 0.5161 0.1744; 0.1632 0.7394 0.1907; 0.9949 0.6643 0.4378; 0.1295 0.8884 0.4265; 0.9966 0.5055 0.6827; 0.1263 0.7556 0.6570; 0.0339 0.6396 0.9362; 0.1221 0.8721 0.9409; 0.3382 0.9821 0.2322; 0.5097 0.2449 0.1943; 0.3291 0.2050 0.4231; 0.4925 0.4341 0.4310; 0.3312 0.9403 0.7349; 0.5256 0.2480 0.6556; 0.3582 0.2072 0.9616; 0.4954 0.4246 0.0260; 0.3435 0.5214 0.2168; 0.5064 0.7349 0.2078; 0.3157 0.6701 0.4329; 0.5342 0.9013 0.4382; 0.3262 0.5029 0.6549; 0.5441 0.7501 0.6647; 0.3199 0.6650 0.9923; 0.5276 0.8614 0.9241; 0.6719 0.0030 0.2202; 0.8376 0.2677 0.1865; 0.6733 0.1733 0.4364; 0.8380 0.4159 0.4198; 0.6657 0.0091 0.6889; 0.8393 0.2546 0.6836; 0.6579 0.2368 0.9270; 0.8540 0.4287 0.9394; 0.6788 0.5083 0.2056; 0.8141 0.7497 0.2220; 0.6723 0.6590 0.4325; 0.8337 0.9171 0.4544; 0.7034 0.5083 0.6687; 0.8380 0.7550 0.7033; 0.6323 0.6257 0.9191; 0.8472 0.9622 0.9089"}}, "run_times": ["one phase's search with PET-MAD, and its r²SCAN+rVV10 relaxations in our DFT code, 6 runs (96 atoms): 123 to 754 s each on 8 vCPUs (AMD EPYC, AMD EPYC 9755, Intel Xeon).", "r²SCAN+rVV10 single points in our DFT code, with a search for lower electronic states and Bader charges (96 atoms): 221 s on 8 vCPUs (AMD EPYC 9755).", "the phases, bands and saddle relaxed again in r²SCAN, in our DFT code, with steps from PET-MAD (96 atoms): 64 s on 8 vCPUs (AMD EPYC 9755).", "r²SCAN single points in our DFT code, with a search for lower electronic states (96 atoms): 25 s on 8 vCPUs (AMD EPYC 9755).", "the phases, bands and saddle relaxed again in PBEsol, in our DFT code, with steps from PET-MAD (96 atoms): 45 s on 8 vCPUs (AMD EPYC 9755).", "PBEsol single points in our DFT code, with a search for lower electronic states (96 atoms): 13 s on 8 vCPUs (AMD EPYC 9755).", "the phases, bands and saddle relaxed again in LDA, in our DFT code, with steps from PET-MAD (96 atoms): 42 s on 8 vCPUs (AMD EPYC 9755).", "LDA single points in our DFT code, with a search for lower electronic states (96 atoms): 14 s on 8 vCPUs (AMD EPYC 9755).", "HSE06 single points in our DFT code, with a search for lower electronic states (96 atoms): 10 s on one H100."]}